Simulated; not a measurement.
{"formula": "La2Zr2O5Se2", "space_group": "I4/mmm", "property": "infrared spectrum", "method": {"name": "r²SCAN, from the harmonic vibrations at Γ and the Born charges", "program": "dft", "known_error": "In our tests of r²SCAN on 200 measured infrared and Raman lines of 41 crystals, half of the frequencies were within 1.6% and nine in ten within 7%, soft ones worst, but no intensity was compared with a measurement."}, "notes": ["By symmetry, the optical modes are 4A1g + B1g + 5Eg, seen in Raman spectra alone; 4A2u + 5Eu, seen in infrared spectra alone; and B2u, seen in neither.", "Only a few kinds of bond are examined in naming a mode's motion, so it may also stretch others.", "The lines are at their harmonic, transverse frequencies. Stability away from Γ wasn't calculated. Intensities are areas, averaged over directions and for a mole of the formula as it's written. A relative one has the largest as 100, and is null where symmetry forbids the line. Brackets give the direction of the field that is absorbed. Only the main shares of the kinetic energy are given.", "The remaining notes are on the crystal's structure and ground state.", "The gap in r²SCAN is typically 20 to 30% too narrow, by our tests."], "caution": "Some of these results are doubtful; see the notes after them.", "values": {"infrared_active_lines": 9, "strongest_line_cm-1": 254, "its_intensity_km_per_mol": 4229, "total_intensity_km_per_mol": 14092, "highest_polar_longitudinal_frequency_cm-1": 944, "lines": [{"frequency_cm-1": 49, "symmetry": "Eg", "relative_intensity": null, "raman_active": true, "kinetic_energy": "La 47%, Zr 26%, Se 17%"}, {"frequency_cm-1": 105, "symmetry": "A1g", "relative_intensity": null, "raman_active": true, "kinetic_energy": "La 71%, Se 22%"}, {"frequency_cm-1": 115, "symmetry": "Eu (⊥ c)", "relative_intensity": 0, "raman_active": false, "kinetic_energy": "Zr 46%, Se 26%, O 16%"}, {"frequency_cm-1": 127, "symmetry": "Eg", "relative_intensity": null, "raman_active": true, "kinetic_energy": "Zr 53%, Se 20%, La 17%"}, {"frequency_cm-1": 134, "symmetry": "A2u (∥ c)", "relative_intensity": 7, "raman_active": false, "kinetic_energy": "Se 60%, Zr 38%"}, {"frequency_cm-1": 162, "symmetry": "Eu (⊥ c)", "relative_intensity": 18, "raman_active": false, "kinetic_energy": "Se 51%, La 45%"}, {"frequency_cm-1": 169, "symmetry": "Eg", "relative_intensity": null, "raman_active": true, "kinetic_energy": "Se 63%, La 36%"}, {"frequency_cm-1": 171, "symmetry": "A2u (∥ c)", "relative_intensity": 6, "raman_active": false, "kinetic_energy": "La 60%, Zr 19%"}, {"frequency_cm-1": 173, "symmetry": "A1g", "relative_intensity": null, "raman_active": true, "kinetic_energy": "Se 78%, La 21%"}, {"frequency_cm-1": 188, "symmetry": "Eu (⊥ c)", "relative_intensity": 0, "raman_active": false, "kinetic_energy": "O 90%"}, {"frequency_cm-1": 252, "symmetry": "Eg", "relative_intensity": null, "raman_active": true, "kinetic_energy": "O 83%, Zr 17%"}, {"frequency_cm-1": 254, "symmetry": "Eu (⊥ c)", "relative_intensity": 100, "raman_active": false, "kinetic_energy": "O 81%, Zr 19%"}, {"frequency_cm-1": 279, "symmetry": "A1g", "relative_intensity": null, "raman_active": true, "kinetic_energy": "Zr 71%, O 22%"}, {"frequency_cm-1": 285, "symmetry": "B2u", "relative_intensity": null, "raman_active": false, "kinetic_energy": "O 100%"}, {"frequency_cm-1": 290, "symmetry": "B1g", "relative_intensity": null, "raman_active": true, "kinetic_energy": "O 100%"}, {"frequency_cm-1": 393, "symmetry": "A2u (∥ c)", "relative_intensity": 41, "raman_active": false, "kinetic_energy": "O 86%"}, {"frequency_cm-1": 478, "symmetry": "Eu (⊥ c)", "relative_intensity": 74, "raman_active": false, "kinetic_energy": "O 98%", "motion": "stretches Zr–O"}, {"frequency_cm-1": 478, "symmetry": "Eg", "relative_intensity": null, "raman_active": true, "kinetic_energy": "O 98%", "motion": "stretches Zr–O"}, {"frequency_cm-1": 500, "symmetry": "A1g", "relative_intensity": null, "raman_active": true, "kinetic_energy": "O 72%, Zr 26%"}, {"frequency_cm-1": 828, "symmetry": "A2u (∥ c)", "relative_intensity": 87, "raman_active": false, "kinetic_energy": "O 94%", "motion": "stretches Zr–O"}]}, "structure": {"cell": {"a": 4.078, "c": 24.887}, "sites": [["La", "4e", 0, 0, 0.3352], ["Zr", "4e", 0, 0, 0.0783], ["O", "2a", 0, 0, 0], ["O", "8g", 0, 0.5, 0.0995], ["Se", "4e", 0, 0, 0.2041]], "relaxed_in": "r²SCAN", "starting_structure": "a calculated one from the Alexandria database"}, "ground_state": {"method": "r²SCAN", "program": "dft", "energy_above_hull_meV_per_atom": 15, "magnetic_order": "none"}, "notes_on_the_results": {"notes": ["The second strongest line, at 828 cm⁻¹, is 87% as strong as the strongest, so a small error could make them change places.", "The Born charges, as means over directions and each element's atoms, are 3.86 for La, 5.86 for Zr, −2.95 for O and −2.35 for Se. A line's dipole needn't follow from the mean Born charges, since their principal values run from −7.74 to −0.92 for O."]}, "run_times": {"this_property": ["r²SCAN DFPT Γ-point phonons, permittivity and Born charges with their ground state (11 atoms, 100 k-points, further k-points of its own for the field's response): 69 s on 16 vCPUs (Intel Xeon)."]}}